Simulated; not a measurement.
{"formula": "K3NbTe2S2", "space_group": "Fmm2", "property": "band gap", "method": {"name": "HSE06, without phonons or spin–orbit coupling, but for the values that name the coupling", "program": "dft", "known_error": "In our tests on 150 semiconductors to which it gave 1 to 4 eV, HSE06 missed the measured gap by 0.3 eV on average, and was up to about 1 eV too narrow in ionic ones."}, "notes": ["The change that spin–orbit coupling makes to the gap is from HSE06 made self-consistent with it.", "In our tests on 16 gaps under 4 eV, HSE06 with the coupling was 0.2 eV narrower than measured on average, and it can be 1 eV narrower in an ionic crystal.", "Coordinates of k are in the reciprocal axes of the conventional cell."], "structure": {"cell": {"a": 10.704, "b": 12.01, "c": 8.45}, "sites": [["K", "4a", 0, 0, 0], ["K", "8b", 0.25, 0.25, 0.1053], ["Nb", "4a", 0, 0, 0.5282], ["Te", "8c", 0, 0.1841, 0.3524], ["S", "8d", 0.171, 0, 0.6828]], "relaxed_in": "r²SCAN+rVV10", "starting_structure": "a calculated one, made by putting other elements into a structure from the Materials Project or the Crystallography Open Database and relaxing it with the learned potential PET-OMat"}, "values": {"band_gap_eV": 2.04, "gap_type": "direct", "valence_top_at": "zone-boundary point k = (0, 0, 1)", "conduction_bottom_at": "zone-boundary point k = (0, 0, 1)", "least_direct_gap_eV": 2.04, "band_gap_with_spin_orbit_eV": 1.97, "least_direct_gap_with_spin_orbit_eV": 1.97}, "ground_state": {"method": "r²SCAN+rVV10", "program": "dft", "energy_above_hull_meV_per_atom": 55, "band_gap_eV": 1.6, "band_gap_with_spin_orbit_eV": 1.53, "magnetic_order": "none"}, "run_times": {"this_property": ["HSE06 single point with band energies (8 atoms, 45 k-points, bands at 3 k-points): 31 s on 16 vCPUs (Intel Xeon).", "HSE06 single point (8 atoms, 16 k-points): 12 s on 16 vCPUs (Intel Xeon).", "HSE06+SOC single point (8 atoms, 16 k-points): 73 s on 16 vCPUs (Intel Xeon).", "Together these used 31 vCPU-minutes."]}}